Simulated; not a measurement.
{"formula": "EuBr2·H2O", "space_group": "Pnma", "property": "band gap", "method": {"name": "HSE06, without phonons or spin–orbit coupling", "program": "our DFT code", "known_error": "In our tests on three rock-salt chalcogenides of divalent europium, HSE06's gap was 1 to 1.5 eV narrower than the measured one, and we have no test on its other compounds."}, "notes": ["With divalent europium this gap depends on the code: VASP's is usually about 0.3 eV narrower than our DFT code's.", "HSE06 with spin–orbit coupling isn't set up here for magnets.", "The remaining notes are on the crystal's structure and ground state.", "r²SCAN can make the volume of a compound of divalent Eu 5% too small.", "r²SCAN puts europium's filled 4f states too high, so the real gap may be much wider than r²SCAN's.", "r²SCAN can choose the wrong magnetic order, or give one to a crystal that really has none."], "caution": "The crystal's structure or ground state is in some doubt; see the notes after the results.", "structure": {"cell": {"a": 11.404, "b": 4.272, "c": 9.178}, "sites": [["Eu", "4c", 0.1882, 0.25, 0.1133], ["O", "4c", 0.1747, 0.25, 0.6124], ["H", "4c", 0.1196, 0.25, 0.6932], ["H", "4c", 0.1252, 0.25, 0.5263], ["Br", "4c", 0.3836, 0.25, 0.8479], ["Br", "4c", 0.3993, 0.25, 0.3846]], "relaxed_in": "r²SCAN", "starting_structure": "a guess, made by putting other elements into another crystal's structure, and relaxing or resizing it with learned potentials"}, "values": {"band_gap_eV": 3.47, "gap_type": "direct", "valence_top_at": "Γ", "conduction_bottom_at": "Γ", "least_direct_gap_eV": 3.47, "band_gap_with_spin_orbit_eV": null}, "ground_state": {"method": "r²SCAN", "program": "our DFT code", "energy_above_hull_meV_per_atom": 0, "band_gap_eV": 1.49, "magnetic_order": "ferromagnetic", "kind_of_order_is_decided_in_this_method": false}, "notes_on_the_results": {"notes": ["Both edges belong to the majority spin.", "The remaining notes are on the crystal's structure and ground state.", "The magnetic order is undecided, since the lowest states are too close to rank with confidence.", "The gap depends on the order: in r²SCAN and on the same k-points, another state, with opposed spins and no net moment, has a gap that is 0.14 eV wider."]}, "run_times": {"this_property": ["Our DFT code, HSE06 single point with band energies (24 atoms, 20 k-points, bands at 7 k-points, spin-polarised): 69 s on 16 vCPUs (Intel Xeon)."]}}